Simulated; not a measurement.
{"step": "Ir(Cp)* + H* → Ir* + CpH*", "abbreviations": {"CpH": "cyclopentadiene, C5H6", "Cp": "cyclopentadienyl, C5H5"}, "face": "Ir(211)", "about": "Part of a network of reactions for the thermal atomic layer deposition of Ir on itself. The slab was cut from the crystal at rev-vdW-DF2's lattice (a = 3.859 Å), and is 8.5 Å thick, with its lowest 50% of atoms held. It has (111) terraces three atoms wide, between (100) steps. In rev-vdW-DF2's tests of this slab with Cl, CO and an adatom, a finer k-mesh than the energies' moved an energy of adsorption by up to 0.008 eV (0.4%), a wider cell (where the site was the same) by 0.009 eV (0.5%), and more held layers by 0.02 eV (1.2%), where the percentages are of those energies' mean size.", "method": "Plane-wave PAW DFT in our DFT code. rev-vdW-DF2 made the structures and vibrations, from starts that learned potentials proposed, and r²SCAN+rVV10, optB88-vdW and RPBE are single points on those structures. optB88-vdW is close kin to rev-vdW-DF2, so their agreement shows little, and RPBE has no dispersion, so it binds large fragments too weakly. A star marks what is adsorbed. Each fragment is alone in its cell on a clean face, where a film that grows is crowded and rough. Energies are electronic, with no zero-point energy unless they say so. The slab is Ir72, with its lowest 36 atoms held, in a cell of 1.09 nm² by 25 Å, with a dipole correction. Its k-mesh is 2×2 shifted for structures and 3×3 shifted for energies, which are extrapolated from a Gaussian smearing of 0.2 eV. Each energy had a search for lower electronic states. rev-vdW-DF2's also tested for a magnet, and the other methods have spin only where it found one. Wavenumbers are with the slab held still, so by the reduced mass the stretch of a bond to one of its atoms is too low, by up to about half where that atom is much the lighter. Reactants and products are each at their lowest found, and apart, from runs that aren't among those timed here. Atoms count as bonded within 1.22 times the sum of their covalent radii plus 0.1 Å, and hollows of different stacking aren't told apart.", "search": "The learned potential PET-MAD began 64 scans, and refined the lowest, which it also tried at 24 other places. Another learned potential climbed from 32 copies of the lowest tops. DFT tried 1 of the lowest paths, and a lower one may exist. Moves between sites and conformers are taken to be faster than the step. One calculator jumped between all these structures, which is the likely cause of any warning on its trajectory's energy.", "known_errors": ["Against 15 barriers of small molecules on Ru, Rh, Ir and NiAl, derived from measurements (three are those of functionals that match molecular beams, one of them RPBE), the mean absolute error was 0.41 eV (46% of the mean size) in rev-vdW-DF2, 0.50 (55%) in r²SCAN+rVV10, 0.35 (39%) in optB88-vdW and 0.16 (18%) in RPBE. On average rev-vdW-DF2 put the 7 from the gas 0.56 eV (77%) too low, the 5 splittings on the surface 0.29 eV (31%) too low and the 3 recombinations 0.28 eV (22%) too high. In rev-vdW-DF2, 29 differences between them of over 0.2 eV (0.87 on average) were 58% off, and 86% had the right sign. So rev-vdW-DF2 missed our pass mark (0.2 eV and 25%, with differences under 50% off and 85% right in sign). RPBE met it. Trends between faces are barely tested. No measured case had a halogen, a precursor or a large ligand, or was on Mo or a silicide.", "In all 26 whole reactions that were checked against tabulated enthalpies (of metal halides, carbonyls and RuO₄), all four methods put the way from the gaseous precursor to the film too far uphill, by a mean 1.6 to 1.9 eV a molecule (47% to 57% of the mean size). Their spread doesn't show this error, and how it's shared among the steps is unknown.", "A random 162 steps were searched again on PET-MAD alone, about three times as hard and from another seed. In rev-vdW-DF2 its top was over 0.1 eV lower (about 14% of a typical barrier) in 24, and that much higher in 11. Only 10 of the lower ones were converged saddles that lead to the products, and those were at most 0.5 eV lower.", "As a test of the program alone, VASP made r²SCAN+rVV10 single points on the same structures for 1099 steps of smaller fragments without spin. Its barriers differed from our DFT code's by a mean 0.004 eV (0.6% of their mean size), and by at most 0.03."], "outcome": "The top is a saddle that was converged on DFT's forces, with a negative curvature along its mode. DFT relaxations from its two sides gave the structures before and after it. Those could stop at 0.05 eV/Å, so either may be a shelf and no true minimum. The saddle's mode hardly changes the reacting Ir–C or C–H distance, so it's mainly another motion, such as a turn, a slide or an approach to the slab.", "top_above_the_reactants_eV": {"rev-vdW-DF2": 1.52, "r²SCAN+rVV10": 1.62, "optB88-vdW": 1.5, "RPBE": 1.61, "range": "0.12 eV, 8% of their mean size (0.12 eV without RPBE)"}, "reaction_energy_eV": {"rev-vdW-DF2": 0.27, "r²SCAN+rVV10": 0.32, "optB88-vdW": 0.2, "RPBE": 0.2, "range": "0.12 eV, 48% of their mean size (0.12 eV without RPBE)", "signs": "agree"}, "rates": {"about": "By transition-state theory, at kT/h over the highest in free energy of the top and the two sides, with no tunnelling, diffusion or count of equivalent paths. Where two fragments meet, a constant is per site, and is to be multiplied by both coverages. The adsorbate's atoms vibrate harmonically on a rigid slab, with imaginary modes and those under 50 cm⁻¹ raised to that, which understates the entropy of what is loosely bound.", "°C": [200, 300, 400], "forward": {"rev-vdW-DF2_zero_point_change_to_the_top_eV": 0.08, "rev-vdW-DF2_prefactor_over_the_top_at_300_°C_per_s": "2.5e+12", "log10_rate_constant_per_s": {"rev-vdW-DF2": [-4.6, -1.7, 0.4], "r²SCAN+rVV10": [-5.6, -2.5, -0.3], "optB88-vdW": [-4.4, -1.5, 0.6], "RPBE": [-5.5, -2.4, -0.2], "range": [1.2, 1.0, 0.9], "range_without_RPBE": [1.2, 1.0, 0.9]}}, "backward": {"rev-vdW-DF2_zero_point_change_to_the_top_eV": -0.07, "rev-vdW-DF2_prefactor_over_the_top_at_300_°C_per_s": "2.8e+12", "log10_rate_constant_per_s": {"rev-vdW-DF2": [-0.1, 2.1, 3.7], "r²SCAN+rVV10": [-0.6, 1.7, 3.3], "optB88-vdW": [-0.6, 1.7, 3.3], "RPBE": [-1.8, 0.7, 2.4], "range": [1.7, 1.4, 1.3], "range_without_RPBE": [0.5, 0.4, 0.4]}}}, "in_rev-vdW-DF2": {"apart": {"Ir(Cp)*": "Ir to 5 Ir; C to 1 Ir (×3)", "H*": "H to 2 Ir", "Ir*": "Ir to 5 Ir", "CpH*": "C to 1 Ir (×4)"}, "along_the_path": {"before": {"eV_against_the_top_on_the_structures_mesh": -1.34, "parting_Ir1–C8_Å": 2.11, "forming_C8–H12_Å": 3.04, "bonded": "Ir to 5 Ir; C to 1 Ir (×4); H to 1 Ir"}, "top": {"eV_against_the_top_on_the_structures_mesh": 0.0, "parting_Ir1–C8_Å": 2.56, "forming_C8–H12_Å": 1.17, "bonded": "Ir to 5 Ir; C to 1 Ir (×3)"}, "after": {"eV_against_the_top_on_the_structures_mesh": -0.23, "parting_Ir1–C8_Å": 2.87, "forming_C8–H12_Å": 1.14, "bonded": "Ir to 5 Ir; C to 1 Ir (×4)"}}, "at_the_top": {"bonds_to_the_slab_Å": {"Ir1–Ir(s)": [2.53, 2.54, 2.64, 2.68, 2.68], "C2–Ir(s)": [2.18], "C6–Ir(s)": [2.12], "C10–Ir(s)": [2.17]}, "own_bonds_Å": {"C2–C4": 1.47, "C4–C6": 1.47, "C6–C8": 1.53, "C2–C10": 1.44, "C8–C10": 1.52, "Ir1–H12": 1.92, "C8–H12": 1.17}, "bader_charge_e": -0.07, "bader_charges_e": {"Ir1": -0.0, "C2": -0.08, "C4": -0.09, "C6": -0.09, "C8": -0.01, "C10": -0.09}, "work_function_eV": {"clean": 5.53, "with_it": 4.31}, "d_band_centre_of_the_bonded_atoms_when_clean_eV": -2.1, "largest_move_of_a_slab_atom_Å": 0.21, "wavenumbers_cm-1": "103i 107 109 116 135 149 272 307 386 496 558 687 723 764 818 848 865 887 927 944 955 986 1025 1041 1180 1224 1267 1308 1335 1534 2228 2861 3050 3073 3087 3097", "structure_Å": "Ir1 0.00 0.00 0.72; C2 -1.29 -3.37 1.93; H3 -1.20 -4.45 2.06; C4 -2.60 -2.72 1.80; H5 -3.54 -3.25 1.91; C6 -2.45 -1.30 2.16; H7 -3.28 -0.81 2.68; C8 -1.05 -1.15 2.76; H9 -1.08 -1.08 3.86; C10 -0.30 -2.40 2.33; H11 0.63 -2.68 2.82; H12 -0.52 -0.12 2.56; Ir(s) -1.02 0.97 -1.38; Ir(s) 1.19 -0.79 -1.38; Ir(s) 1.47 1.78 -0.63; Ir(s) -0.23 -2.61 0.18; Ir(s) -2.44 -0.79 0.11"}}, "run_times": ["a search for a fragment's poses with the learned potential PET-MAD (83 atoms): 585 s on 16 vCPUs (AMD EPYC).", "a search for a step's saddles with the learned potential PET-MAD (84 atoms): 5,902 s on 16 vCPUs (AMD EPYC).", "rev-vdW-DF2 search for a saddle and its ends in our DFT code, with the learned potential PET-MAD choosing the steps, 2 runs (84 atoms): 1,274 to 1,330 s each on 16 vCPUs (AMD EPYC, Intel Xeon).", "rev-vdW-DF2 relaxation of a slab in our DFT code (72 atoms): 37 s on 16 vCPUs (AMD EPYC).", "rev-vdW-DF2 single point on a slab in our DFT code, with a search for lower electronic states, 3 runs (72 to 84 atoms): 23 to 489 s each on 16 vCPUs (AMD EPYC).", "r²SCAN+rVV10 single point on a slab in our DFT code, with a search for lower electronic states, 2 runs (72 to 84 atoms): 120 to 315 s each on 16 vCPUs (AMD EPYC).", "optB88-vdW single point on a slab in our DFT code, with a search for lower electronic states, 2 runs (72 to 84 atoms): 48 to 54 s each on 16 vCPUs (AMD EPYC).", "RPBE single point on a slab in our DFT code, with a search for lower electronic states, 2 runs (72 to 84 atoms): 37 to 105 s each on 16 vCPUs (AMD EPYC).", "searches for saddles and their ends with a learned potential, and not DFT (84 atoms): 41 s on one shared H100.", "rev-vdW-DF2 force constants of an adsorbate by finite differences in our DFT code, 2 runs (84 atoms): 963 to 2,066 s each on 16 vCPUs (Intel Xeon)."]}